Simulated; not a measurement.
{"formula": "La5Fe2Au", "space_group": "I4/mcm", "property": "relaxed structure and formation energy", "method": {"name": "r²SCAN", "program": "our DFT code", "known_error": "On magnetic metals in our tests, it missed measured formation enthalpies by 0.08 eV per atom and volumes by 2% on average. Its competing phases and elements may have used any of our builds. Put on one zero, their energies agreed within 0.13 meV per atom in nine of ten, but about one magnetic run in fifty ended in another state."}, "notes": ["A learned potential took the relaxation's first steps, and DFT finished it. No distortion of lower symmetry was looked for, except any that an order of spins or orbitals brings, so the crystal may be unstable against one.", "The values with spin–orbit coupling rest on a further run, with no atom moved and the spins started along c. All the others leave it out. In our tests on six compounds, our DFT code and VASP differed by 0.01 eV per atom on average in the coupling's effect on the formation energy.", "The hull is built from a list of measured and predicted phases of these elements, in the same method. Most of those were relaxed by a learned potential and then loosely by DFT, which in a few left the potential's cell as it was.", "In our tests the cohesive energies of 22 transition metals missed by 0.4 eV per atom on average, and a compound carries its elements' errors in proportion.", "The states at the Fermi level are averaged over about 0.1 eV.", "A label such as La1 counts that element's sites, in the structure's order.", "The formation energy is relative to double hcp La, ferromagnetic bcc Fe and fcc Au.", "Our list of phases has no other structure of this formula, so none was compared.", "r²SCAN puts the magnetic metals Cr, Fe and Co too low in energy beside many of their compounds, so one that has been made can seem unstable, most of all where that element is among its competing phases. In our tests, the formation energies of CoSb, Co₂P, Zr₂Co, HfCo₂, FeGe, FeSi and Cr₃Si lay about 0.1 to 0.2 eV per atom above measured ones, but those of Pt's alloys with Cr or Fe (CrPt₃, FePt, FePt₃ and Fe₃Pt) lay about as far below.", "r²SCAN can give a metal moments that are too large, or that the real one lacks, and can choose the wrong order."], "values": {"formation_energy_eV_per_atom": -0.116, "energy_above_hull_meV_per_atom": 121, "cohesive_energy_eV_per_atom": 4.17, "band_gap_eV": 0.0, "states_at_fermi_level_per_eV_per_atom": 0.96, "unenhanced_sommerfeld_coefficient_mJ_per_K2_per_mol_of_atoms": 2.26, "density_g_per_cm3": 7.42, "volume_Å3_per_atom": 28.08, "magnetic_order": "antiferromagnetic", "kind_of_order_is_decided_in_this_method": true, "net_moment_μB_per_formula_unit": 0.0, "formation_energy_with_spin_orbit_eV_per_atom": -0.127, "band_gap_with_spin_orbit_eV": 0.0, "states_at_fermi_level_with_spin_orbit_per_eV_per_atom": 0.91, "dimensions_of_bonding": 3, "is_polar": false, "nearest_neighbours_Å": {"Fe–Fe": 2.3, "La–Fe": 3.07, "La–Au": 3.26}, "neighbours": {"La1": "4 Fe at 3.07 Å, 8 La at 3.58 Å and 2 Au at 3.94 Å", "La2": "3 Fe (2 at 3.13 and 1 at 3.23 Å), 2 Au at 3.26 Å and 8 La at 3.58 to 3.95 Å", "Fe": "1 Fe at 2.30 Å and 8 La (2 at 3.07, 4 at 3.13 and 2 at 3.23 Å)", "Au": "10 La (8 at 3.26 and 2 at 3.94 Å)"}, "lowest_mixture_of_other_formulas": [{"formula": "La2Au", "space_group": "Pnma", "share_of_atoms": 0.375, "formation_energy_eV_per_atom": -0.632, "structure_is_from": "the Materials Project"}, {"formula": "La", "share_of_atoms": 0.375}, {"formula": "Fe", "share_of_atoms": 0.25}], "energy_above_that_mixture_meV_per_atom": 121}, "structure": {"cell": {"a": 7.552, "c": 15.754}, "sites": [["La", "4c", 0, 0, 0], ["La", "16l", 0.1744, 0.6744, 0.1424], ["Fe", "8h", 0.3921, 0.8921, 0], ["Au", "4a", 0, 0, 0.25]], "relaxed_in": "r²SCAN", "before_relaxation": {"source": "a guess, made by putting other elements into a known structure and scaling its cell", "space_group": "I4/mcm", "cell": {"a": 7.728, "c": 14.62}, "sites": [["La", "4c", 0, 0, 0], ["La", "16l", 0.1733, 0.6733, 0.1379], ["Fe", "8h", 0.388, 0.888, 0], ["Au", "4a", 0, 0, 0.25]]}}, "run_times": {"relaxation_and_ground_state": ["The learned potential PET-OMat, first guess at the structure, which DFT may not use (16 atoms): 9 s on 4 vCPUs (Intel Xeon).", "Our DFT code, r²SCAN single point (16 atoms, 3×3×3 k-mesh, spin-polarised): 68 s on 4 vCPUs (Intel Xeon).", "Our DFT code, r²SCAN single point, 3 runs (16 atoms, spin-polarised, light settings): from 28 s (5×5×5 k-mesh) to 71 s (128 k-points) on 16 vCPUs, summing to 2.8 min.", "Our DFT code, r²SCAN relaxation, 4 runs (16 atoms, 5×5×5 k-mesh, spin-polarised): from 38 s (2 steps) to 2.0 min (6 steps) on 16 vCPUs (Intel Xeon), summing to 5.4 min.", "Our DFT code, r²SCAN single point (16 atoms, 5×5×5 k-mesh, light settings): 29 s on 4 vCPUs (Intel Xeon).", "Our DFT code, r²SCAN single point, 23 runs (spin-polarised): from 15 s (16 atoms, 5×5×5 k-mesh, light settings) to 3.1 min (32 atoms, 64 k-points, light settings) on 16 vCPUs, summing to 25 min.", "Our DFT code, r²SCAN single point with band energies (16 atoms, 200 k-points, bands at 94 k-points, spin-polarised): 74 s on 16 vCPUs (AMD EPYC).", "Our DFT code, r²SCAN single point with density of states (16 atoms, 75 k-points, 600-point k-mesh for the density of states, spin-polarised): 74 s on 16 vCPUs (Intel Xeon).", "Our DFT code, r²SCAN+SOC single point with density of states (16 atoms, 75 k-points, 600-point k-mesh for the density of states): 5.1 min on 16 vCPUs (Intel Xeon).", "Together these used 11 vCPU-hours."]}}